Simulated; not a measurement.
{"subject": "HfS₂ with Br on 2.08% of the S sites (6.2×10²⁰ cm⁻³)", "series": ["Dopants on 2.08% of the S sites of HfS₂ (6.2×10²⁰ cm⁻³)", "Br on S in HfS₂"], "host": {"name": "HfS₂", "space_group": "P-3m1", "conventional_vectors_ang": {"a": [1.815, -3.144, 0.0], "b": [1.815, 3.144, 0.0], "c": [0.0, 0.0, 5.88]}, "about": "Its lattice was relaxed beforehand in our DFT code, with r²SCAN+rVV10. It's the bulk layered crystal, and not a monolayer. Where the cell has several layers, only one holds a dopant.", "conduction_edge_at": "L", "valence_edge_at": "a point 0.17 Å⁻¹ from Γ"}, "cell": {"about": "One neutral dopant in a periodic cell with the undoped lattice, so the dopants form an ordered array, all of them substitutional, with no pairs, clusters or compensating defects. It doesn't show whether so much can be dissolved, or how much of it would be active in a real sample. In particular, one neutral dopant can't form a negative DX centre by taking another's electron.", "formula": "Hf24S47Br", "nearest_dopants_apart_ang": 11.8, "vectors_ang": [[0.0, 0.0, 11.76], [0.0, 12.576, 0.0], [-10.891, -6.288, 0.0]]}, "structure": {"method": "r²SCAN+rVV10 in VASP 6.6.1 (our patched build), on a k-mesh of 3×3×3, through Γ, with our own optimiser. PBEsol first relaxed 6 starts with no symmetry in a cell of 72 atoms: the dopant on its site, with its neighbours moved out or in, with a bond broken in either of two ways, and shaken. r²SCAN+rVV10 then relaxed the lowest few there, each with the symmetry that it nearly had, and the best once more with no symmetry and a bond stretched. A form with less symmetry is taken only if it's lower by about 0.03 eV. In r²SCAN+rVV10, a dopant whose valence differs from the replaced atom's began with a moment, and unless one is given lost it, or was lower without it. A hybrid's own relaxation, which wasn't run, might trap a carrier that this leaves free.", "site": "S site, beside 3 Hf", "point_group": "3m", "keeps_the_site's_symmetry": true, "dopant's_move_ang": 0.17, "bonds_ang": ["Hf 2.804", "Hf 2.804", "Hf 2.804"], "the_replaced_atom's_bonds_ang": ["Hf 2.539", "Hf 2.539", "Hf 2.539"], "atoms_near_the_dopant_ang": ["Br 0.000 0.000 0.000", "Hf 0.000 -2.229 -1.702", "Hf 1.930 1.115 -1.702", "Hf -1.930 1.115 -1.702", "S 0.000 2.098 2.855", "S 1.816 -1.049 2.855", "S -1.817 -1.049 2.855", "S -3.623 0.020 -0.190", "S 1.828 3.128 -0.190", "S -1.828 3.128 -0.190", "S 1.795 -3.147 -0.190", "S -1.794 -3.147 -0.190", "S 3.623 0.019 -0.190", "S 0.000 2.070 -3.029", "S 1.792 -1.035 -3.029", "S -1.792 -1.035 -3.029"]}, "lattice_strain": {"method": "r²SCAN+rVV10 in VASP 6.6.1 (our patched build): the doped cell's stress, less the undoped cell's and corrected for the plane waves' cutoff and the forces left on its atoms, over the host's stiffness. This is the strain that would free the cell, to first order, averaged over the dopant's orientations. It includes the free carriers' own effect. The bands below are at the undoped lattice, and the gap's further change is the undoped host's under this strain, in r²SCAN+rVV10.", "known_error": "Against measured lattices, for 17 dopants in Si, Ge, diamond, GaAs, GaSb and two oxides, the median error in the strain over the dopants' density was 0.25 Å³, or 9%, with every sign right, which passed our check. In those oxides, Nb's in SrTiO₃ was 1% too large, and Sn's in In₂O₃ 37% too small. It has no layered host.", "mean_linear_strain_percent": 0.1, "by_axis_percent": {"across c": -0.046, "along c": 0.39}, "linear_strain_over_the_dopants'_density_ang3": 1.6, "gap's_further_change_eV": 0.015}, "bands": {"method": "Each method is a self-consistent run in VASP 6.6.1 (our patched build) on the structure above, with a Gaussian smearing of 0.08 eV and no spin–orbit coupling. Our own script unfolds its orbitals by projecting them on the host's Bloch states. A doped cell's band edge is where most of the weight of the host's edge state has gone, so the dopant's own states may lie in the gap beyond it. Where the dopant splits degenerate states, an edge or valley is the mean of those that fold onto one k-point of the cell. Changes are from the same cell with no dopant, and an edge's own shift is against the mean potential at the cores of the host's atoms beyond the dopant's neighbours. A share on an atom is that of the weight within all the atoms' spheres. Carriers count as free where over half of their orbital (or 35%, if that gives a whole number of them) lies on the host's few states nearest the edge, or nearly all on its nearest dozen, and the edge itself holds some. Two filled orbitals that share one such state evenly count as one. The plane waves reach 330 eV, with the PAW files Br_GW, Hf_pv and S_GW. The undoped host's Fermi surface for that many carriers comes from fine k-meshes of its primitive cell, in the same method, at 0 K, and gives the rigid bands' values. The unfolded band's shift and slope at 4 pairs of k-points then give the values with the dopant, and those with the same carriers in a uniform background in its place. Those points lie away from the array's Bragg planes, on HSE06's surface for the nearest of 0.5, 1, 2 or 3 carriers in the cell. An ordered array also slows an orbital just by mixing in the host's states that it folds nearby, as a random alloy wouldn't. So the slope is divided by that which the same mixture of up to 14 of the nearest would have in the rigid bands. The Fermi level and the edges keep the array's repulsion between those states, except among nearly level ones, whose mean is taken. The optical mass is ne²/ε₀ωp², with ωp unscreened, so a measured plasma edge lies lower by about √ε∞. It has no enhancement by phonons. None of these functionals has the carriers' dynamical screening, which narrows a real doped crystal's gap, and only the hybrid has part of their exchange. The array folds host states near the conduction edge onto each other, and the dopant's self-consistent potential mixes them. The scattering potential is the root-mean-square matrix element between those that first become nearly level, about 0.00 eV from the edge and 1.00 Å⁻¹ apart, times the cell's volume. Where a second band is nearly level at the same wavevector, the mean includes the element with it too, which may be zero by symmetry. In the Born approximation the rate of scattering between them goes as its square. It isn't a mobility, and says nothing of scattering between other states. It's left out where the dopant mixes them strongly with further levels.", "known_error": "The masses missed our check against measured plasma energies: for 10 pairs of host and dopant, HSE06's median error was 32%, and the meta-GGAs' 19 to 34%. In HSE06, Mo in In₂O₃ got no mass, and counts as a miss. P in Ge was within 1%, Sn in In₂O₃ about 10% too light, C in GaAs 45% too heavy, and Nb in SrTiO₃ 65% too light. Two labs' masses for Al in ZnO themselves differ by a factor of 1.8. The rise of the absorption edge, or of the Fermi level over the valence edge, missed our check: for 10 donors in oxides and GaN, HSE06's was always above the measured one, by a median of 0.24 eV, or 82%, and the meta-GGAs' by 0.23 to 0.29 eV. It had the right order in 39 of the 41 pairs of one lab's samples that differ by over 0.05 eV. The gap's narrowing by carriers missed our check: for Si in β-Ga₂O₃ and Zn in GaAs, HSE06 gave only about 12% of that inferred from measurements, and the meta-GGAs about 5%. In our tests on F in ZnO and Al in Si, a cutoff of 620 eV with finer grids moved the meta-GGAs' change of gap, Fermi level and mass by at most 1%. For Al in 54 atoms of Si, a finer k-mesh moved HSE06's by 3%, 1% and under 1%. The array's shape matters. For 147 dopants in two shapes of cell, scaled to one concentration, r²SCAN's change of gap differed by a median of 0.012 eV (28% of it), and for one in ten by over 0.04 eV, or more than its own size. Between two shapes of cell, for 120 donors and acceptors in r²SCAN, the dopant's effect on the Fermi level differed by a median of 0.006 eV (2% of its depth), and for one in ten by over 0.04 eV (9%). Its effect on the mass differed by under 4% of the mass for nine in ten.", "HSE06, a screened hybrid": {"k_mesh": "2×2×2, shifted off Γ", "spin": "It was run without spin.", "outcome": "Each dopant gives 1 free electron to the host's conduction band, or 6.2×10²⁰ cm⁻³.", "undoped_gap_eV": 1.855, "gap_change_eV": 0.007, "conduction_edge": {"shift_eV": -0.049, "weight_kept_percent": 89, "on_the_dopant_percent": 0.2, "split_between": [{"shift_eV": -0.111, "weight_percent": 26}, {"shift_eV": -0.024, "weight_percent": 63}, {"shift_eV": 0.115, "weight_percent": 10}]}, "valence_edge": {"shift_eV": -0.056, "weight_kept_percent": 98, "on_the_dopant_percent": 1.1}, "free_electrons": {"with_the_dopant": {"optical_mass_in_electron_masses": 0.667, "unscreened_plasma_energy_eV": 1.13}, "undoped_in_a_uniform_background": {"gap_change_eV": -0.01, "fermi_level_above_the_conduction_edge_eV": 0.116, "optical_mass_in_electron_masses": 0.651, "unscreened_plasma_energy_eV": 1.15}, "undoped_with_rigid_bands": {"fermi_level_above_the_conduction_edge_eV": 0.112, "optical_mass_in_electron_masses": 0.661, "optical_mass_by_axis": {"across c": 0.466, "along c": 3.98}, "unscreened_plasma_energy_eV": 1.14, "states_at_the_fermi_level_per_eV_cm3": 9.9e+21}}, "band_at_the_fermi_surface": {"slope_over_the_undoped_band's": 0.99, "at_each_pair_of_k_points": [1.05, 0.98, 0.98, 0.99], "with_only_the_seven_nearest_put_down_to_the_array": 0.98, "with_the_array's_own_slowing": 0.96, "weight_kept_percent": 84, "on_the_dopant_percent": 0.2, "on_the_replaced_atom_when_undoped_percent": 0.4}, "scattering_potential_for_electrons_eV_ang3": 45.0, "notes": ["It's given no Fermi level with the dopant, since in such layered cells the sampled k-points often disagree with the cell's own k-mesh. Its mass rests on the same points, and so is uncertain."]}, "r²SCAN, a meta-GGA": {"k_mesh": "4×4×4, shifted off Γ", "spin": "It was run without spin.", "outcome": "Each dopant gives 1 free electron to the host's conduction band, or 6.2×10²⁰ cm⁻³.", "undoped_gap_eV": 1.388, "gap_change_eV": 0.027, "conduction_edge": {"shift_eV": -0.027, "weight_kept_percent": 90, "on_the_dopant_percent": 0.2, "split_between": [{"shift_eV": -0.066, "weight_percent": 28}, {"shift_eV": -0.009, "weight_percent": 63}, {"shift_eV": 0.136, "weight_percent": 8}]}, "valence_edge": {"shift_eV": -0.054, "weight_kept_percent": 98, "on_the_dopant_percent": 1.1}, "free_electrons": {"with_the_dopant": {"optical_mass_in_electron_masses": 0.721, "unscreened_plasma_energy_eV": 1.09}, "undoped_in_a_uniform_background": {"gap_change_eV": 0.011, "fermi_level_above_the_conduction_edge_eV": 0.112, "optical_mass_in_electron_masses": 0.695, "unscreened_plasma_energy_eV": 1.11}, "undoped_with_rigid_bands": {"fermi_level_above_the_conduction_edge_eV": 0.112, "optical_mass_in_electron_masses": 0.695, "optical_mass_by_axis": {"across c": 0.496, "along c": 3.52}, "unscreened_plasma_energy_eV": 1.11, "states_at_the_fermi_level_per_eV_cm3": 9.8e+21}, "rigid_bands'_change_with_spin_orbit_coupling": {"fermi_level's_depth_eV": 0.0, "optical_mass_percent": 0}}, "band_at_the_fermi_surface": {"slope_over_the_undoped_band's": 0.96, "at_each_pair_of_k_points": [1.0, 0.96, 0.96, 0.96], "with_only_the_seven_nearest_put_down_to_the_array": 0.95, "with_the_array's_own_slowing": 0.95, "weight_kept_percent": 87, "on_the_dopant_percent": 0.2, "on_the_replaced_atom_when_undoped_percent": 0.4}, "scattering_potential_for_electrons_eV_ang3": 30.0, "notes": ["It's given no Fermi level with the dopant, since in such layered cells the sampled k-points often disagree with the cell's own k-mesh. Its mass rests on the same points, and so is uncertain."]}, "TASK, a meta-GGA made for band gaps": {"k_mesh": "4×4×4, shifted off Γ", "spin": "It was run without spin.", "outcome": "Each dopant gives 1 free electron to the host's conduction band, or 6.2×10²⁰ cm⁻³.", "undoped_gap_eV": 1.941, "gap_change_eV": 0.017, "conduction_edge": {"shift_eV": -0.037, "weight_kept_percent": 90, "on_the_dopant_percent": 0.2, "split_between": [{"shift_eV": -0.08, "weight_percent": 27}, {"shift_eV": -0.019, "weight_percent": 62}, {"shift_eV": 0.136, "weight_percent": 9}]}, "valence_edge": {"shift_eV": -0.054, "weight_kept_percent": 98, "on_the_dopant_percent": 0.9}, "free_electrons": {"with_the_dopant": {"optical_mass_in_electron_masses": 0.731, "unscreened_plasma_energy_eV": 1.08}, "undoped_in_a_uniform_background": {"gap_change_eV": 0.003, "fermi_level_above_the_conduction_edge_eV": 0.113, "optical_mass_in_electron_masses": 0.703, "unscreened_plasma_energy_eV": 1.1}, "undoped_with_rigid_bands": {"fermi_level_above_the_conduction_edge_eV": 0.112, "optical_mass_in_electron_masses": 0.705, "optical_mass_by_axis": {"across c": 0.503, "along c": 3.62}, "unscreened_plasma_energy_eV": 1.1, "states_at_the_fermi_level_per_eV_cm3": 9.5e+21}}, "band_at_the_fermi_surface": {"slope_over_the_undoped_band's": 0.96, "at_each_pair_of_k_points": [0.99, 0.96, 0.96, 0.96], "with_only_the_seven_nearest_put_down_to_the_array": 0.95, "with_the_array's_own_slowing": 0.94, "weight_kept_percent": 86, "on_the_dopant_percent": 0.2, "on_the_replaced_atom_when_undoped_percent": 0.4}, "scattering_potential_for_electrons_eV_ang3": 32.0, "notes": ["It's given no Fermi level with the dopant, since in such layered cells the sampled k-points often disagree with the cell's own k-mesh. Its mass rests on the same points, and so is uncertain."]}, "LAK, a meta-GGA made for gaps and bonding": {"k_mesh": "4×4×4, shifted off Γ", "spin": "It was run without spin.", "outcome": "Each dopant gives 1 free electron to the host's conduction band, or 6.2×10²⁰ cm⁻³.", "undoped_gap_eV": 1.62, "gap_change_eV": 0.027, "conduction_edge": {"shift_eV": -0.027, "weight_kept_percent": 90, "on_the_dopant_percent": 0.2, "split_between": [{"shift_eV": -0.067, "weight_percent": 27}, {"shift_eV": -0.01, "weight_percent": 63}, {"shift_eV": 0.13, "weight_percent": 9}]}, "valence_edge": {"shift_eV": -0.054, "weight_kept_percent": 98, "on_the_dopant_percent": 1.0}, "free_electrons": {"with_the_dopant": {"optical_mass_in_electron_masses": 0.754, "unscreened_plasma_energy_eV": 1.07}, "undoped_in_a_uniform_background": {"gap_change_eV": 0.013, "fermi_level_above_the_conduction_edge_eV": 0.108, "optical_mass_in_electron_masses": 0.728, "unscreened_plasma_energy_eV": 1.08}, "undoped_with_rigid_bands": {"fermi_level_above_the_conduction_edge_eV": 0.108, "optical_mass_in_electron_masses": 0.728, "optical_mass_by_axis": {"across c": 0.519, "along c": 3.8}, "unscreened_plasma_energy_eV": 1.08, "states_at_the_fermi_level_per_eV_cm3": 1e+22}}, "band_at_the_fermi_surface": {"slope_over_the_undoped_band's": 0.97, "at_each_pair_of_k_points": [1.0, 0.96, 0.96, 0.96], "with_only_the_seven_nearest_put_down_to_the_array": 0.96, "with_the_array's_own_slowing": 0.95, "weight_kept_percent": 87, "on_the_dopant_percent": 0.2, "on_the_replaced_atom_when_undoped_percent": 0.4}, "scattering_potential_for_electrons_eV_ang3": 30.0, "notes": ["It's given no Fermi level with the dopant, since in such layered cells the sampled k-points often disagree with the cell's own k-mesh. Its mass rests on the same points, and so is uncertain."]}, "agreement": "The methods agree on the number of free carriers. At the undoped lattice the gap changes by no more than 0.01 eV in HSE06, and widens in r²SCAN, TASK and LAK. Against the rigid bands', the optical mass changes by no more than 8% in HSE06, r²SCAN, TASK and LAK."}, "run_times": ["PBEsol relaxation of a doped cell in VASP, 6 runs (72 atoms): 636 to 1,734 s each on 8 vCPUs (AMD EPYC, Intel Xeon).", "r²SCAN+rVV10 relaxation of a doped cell in VASP, 2 runs (72 atoms): 1,360 to 3,191 s each on 32 vCPUs (AMD EPYC).", "r²SCAN bands of the doped cell in VASP (72 atoms): 1,070 s on 32 vCPUs (Intel Xeon).", "r²SCAN+rVV10 stress of the doped cell in VASP (72 atoms): 2,048 s on 16 vCPUs (Intel Xeon).", "r²SCAN+rVV10 stress of the undoped cell in VASP (72 atoms): 2,030 s on 32 vCPUs (AMD EPYC).", "r²SCAN bands of the undoped cell in VASP (72 atoms): 1,160 s on 32 vCPUs (AMD EPYC).", "r²SCAN bands of the undoped cell with carriers in a uniform background in VASP (72 atoms): 1,103 s on 32 vCPUs (AMD EPYC).", "TASK bands of the doped cell in VASP (72 atoms): 906 s on 32 vCPUs (AMD EPYC).", "TASK bands of the undoped cell in VASP (72 atoms): 1,095 s on 32 vCPUs (Intel Xeon).", "TASK bands of the undoped cell with carriers in a uniform background in VASP (72 atoms): 952 s on 32 vCPUs (Intel Xeon).", "LAK bands of the doped cell in VASP (72 atoms): 956 s on 32 vCPUs (AMD EPYC).", "LAK bands of the undoped cell in VASP (72 atoms): 803 s on 32 vCPUs (Intel Xeon).", "LAK bands of the undoped cell with carriers in a uniform background in VASP (72 atoms): 834 s on 32 vCPUs (AMD EPYC).", "HSE06 bands of the doped cell in VASP (72 atoms): 8,097 s on 32 vCPUs (AMD EPYC).", "HSE06 bands of the undoped cell in VASP (72 atoms): 6,858 s on 32 vCPUs (AMD EPYC).", "HSE06 bands of the undoped cell with carriers in a uniform background in VASP (72 atoms): 6,784 s on 32 vCPUs (AMD EPYC)."]}